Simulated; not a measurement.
{"material": "amorphous Al₂Ti₂O₇ on GaN", "family": "amorphous insulators on GaN and silicon carbide", "design": {"channel": "GaN", "host": "Ti", "guest": "Al", "share": 0.5, "nitrogen": 0}, "what": "one periodic stack of amorphous Al₂Ti₂O₇ and GaN(0001), with two interfaces", "formula": "Al22Ga120Ti22H18N120O86", "method": "Quenched from the melt with the learned potential PET-MAD, and partly relaxed in r²SCAN with the channel's inner planes held. The barriers use this stack's line-up, HSE06 edges for the channel, and dielectric-dependent PBE0 edges for the vibrating glass. The channel is two mirrored halves, whose backs are capped with hydrogen and face each other across a gap.", "check_against_measurements": {"summary": "Barriers for holes were compared with 18 photoemission values from three groups, mostly of simple oxides on GaN. A change of insulator within one group's values was 0.63 eV off, against 1.03 eV for predicting no change, but among the metal oxides alone it was hardly better than predicting no change. Barriers for electrons failed the same check (1.6 eV off, no better than no change), and oxynitrides, the interface's own dipole and the other properties are unchecked.", "properties": {"barrier for holes": {"bar": "missed, with an error in a change of 0.63 eV, where 0.5 was allowed and predicting no change gives 1.03", "least_change_taken_as_resolved": "0.65 eV"}}, "failed": {"barrier for electrons": "an error in a change of 1.63 eV, against a bar of 0.50 and 1.60 for predicting no change"}}, "known_limit": "Against 12 measured cases on GaN and SiC, ten of this method's conduction edges were within about 0.8 eV, as often high as low. MgO's was about 3 eV too low, and that of an oxide of Al and Ti 1.5 eV too high. So a change in the barrier for electrons between insulators was no better than predicting none.", "caveats": ["By our own rule, a cell is partly crystallised if its cations' strongest Bragg peak is over half a perfect crystal's. Glassy ones have 0.15 to 0.4 of it, and some lie between.", "The hybrid's gaps of these glasses can miss those of real films by about 2 eV either way. Silica's is 9.9 eV against a measured 8.9 (Afanas'ev and Stesmans, 2000), and MgO's barriers on GaN are 2.3 eV for holes and 0.1 for electrons, against a measured 1.2 and 2.8 (Supardan and colleagues, 2019)."], "why_null": "On GaN, this method put the conduction edge about 3 eV too low for MgO, and 1.5 eV too high for an oxide of Al and Ti, so it gives no barrier for electrons for insulators like those.", "against_photoemission": "This very pair wasn't compared. In the check's Al₀.₆₄Ti₀.₃₆O₁.₆₈ on GaN, the insulator's conduction edge over the channel's valence edge is 1.55 eV above one group's measured value, and the barrier for holes is 0.66 eV above one group's measured value. This design may miss by another amount.", "quench_ps": 13.8, "partly_crystallised": false, "strongest_bragg_peak_of_the_cations": 0.185, "barriers_ev": {"electrons": null, "holes": 1.463}, "r2scan_gap_at_one_k_point_ev": 2.348, "largest_force_left_ev_angstrom": 0.098, "structure_from_learned_potential": {"lattice_angstrom": [[9.567, 5.524, 0.0], [-9.567, 5.524, 0.0], [0.0, 0.0, 46.326]], "sites_fractional": [["Ga", 0.9996, 0.5034, 0.6058], ["Ga", 0.1683, 0.8358, 0.6057], ["Ga", 0.9974, 0.9937, 0.6052], ["Ga", 0.1617, 0.3294, 0.6077], ["Ga", 0.3315, 0.6645, 0.6043], ["Ga", 0.3347, 0.163, 0.606], ["Ga", 0.4959, 0.4955, 0.6041], ["Ga", 0.6634, 0.8292, 0.6034], ["Ga", 0.5027, 0.9976, 0.6039], ["Ga", 0.6627, 0.3321, 0.6073], ["Ga", 0.828, 0.6645, 0.6052], ["Ga", 0.8336, 0.1637, 0.6057], ["N", 0.1655, 0.6668, 0.5917], ["N", 0.3349, 0.9991, 0.591], ["N", 0.1663, 0.1639, 0.593], ["N", 0.3278, 0.4952, 0.5922], ["N", 0.4974, 0.8299, 0.5901], ["N", 0.4988, 0.3301, 0.5914], ["N", 0.6622, 0.6624, 0.5902], ["N", 0.832, 0.9956, 0.5912], ["N", 0.6682, 0.1688, 0.5925], ["N", 0.8296, 0.497, 0.5925], ["N", 0.9984, 0.8265, 0.5913], ["N", 0.9989, 0.3356, 0.5923], ["Ga", 0.1662, 0.6668, 0.5497], ["Ga", 0.3333, 0.9999, 0.5494], ["Ga", 0.167, 0.1667, 0.5503], ["Ga", 0.3322, 0.4989, 0.5498], ["Ga", 0.4996, 0.8328, 0.5488], ["Ga", 0.5002, 0.3326, 0.5496], ["Ga", 0.6663, 0.666, 0.5489], ["Ga", 0.8334, 0.9995, 0.5494], ["Ga", 0.6673, 0.1677, 0.55], ["Ga", 0.8326, 0.4993, 0.5501], ["Ga", 0.9999, 0.8321, 0.5495], ["Ga", 0.0003, 0.334, 0.5501], ["N", 0.0, 0.5, 0.5358], ["N", 0.1667, 0.8333, 0.5358], ["N", 0.0, 0.0, 0.5358], ["N", 0.1667, 0.3333, 0.5358], ["N", 0.3333, 0.6667, 0.5358], ["N", 0.3333, 0.1667, 0.5358], ["N", 0.5, 0.5, 0.5358], ["N", 0.6667, 0.8333, 0.5358], ["N", 0.5, 0.0, 0.5358], ["N", 0.6667, 0.3333, 0.5358], ["N", 0.8333, 0.6667, 0.5358], ["N", 0.8333, 0.1667, 0.5358], ["Ga", 0.0, 0.5, 0.4935], ["Ga", 0.1667, 0.8333, 0.4935], ["Ga", 0.0, 0.0, 0.4935], ["Ga", 0.1667, 0.3333, 0.4935], ["Ga", 0.3333, 0.6667, 0.4935], ["Ga", 0.3333, 0.1667, 0.4935], ["Ga", 0.5, 0.5, 0.4935], ["Ga", 0.6667, 0.8333, 0.4935], ["Ga", 0.5, 0.0, 0.4935], ["Ga", 0.6667, 0.3333, 0.4935], ["Ga", 0.8333, 0.6667, 0.4935], ["Ga", 0.8333, 0.1667, 0.4935], ["N", 0.1667, 0.6667, 0.4797], ["N", 0.3333, 1.0, 0.4797], ["N", 0.1667, 0.1667, 0.4797], ["N", 0.3333, 0.5, 0.4797], ["N", 0.5, 0.8333, 0.4797], ["N", 0.5, 0.3333, 0.4797], ["N", 0.6667, 0.6667, 0.4797], ["N", 0.8333, 1.0, 0.4797], ["N", 0.6667, 0.1667, 0.4797], ["N", 0.8333, 0.5, 0.4797], ["N", 0.0, 0.8333, 0.4797], ["N", 1.0, 0.3333, 0.4797], ["Ga", 0.1667, 0.6667, 0.4375], ["Ga", 0.3333, 1.0, 0.4375], ["Ga", 0.1667, 0.1667, 0.4375], ["Ga", 0.3333, 0.5, 0.4375], ["Ga", 0.5, 0.8333, 0.4375], ["Ga", 0.5, 0.3333, 0.4375], ["Ga", 0.6667, 0.6667, 0.4375], ["Ga", 0.8333, 1.0, 0.4375], ["Ga", 0.6667, 0.1667, 0.4375], ["Ga", 0.8333, 0.5, 0.4375], ["Ga", 0.0, 0.8333, 0.4375], ["Ga", 1.0, 0.3333, 0.4375], ["N", 0.0, 0.5, 0.4237], ["N", 0.1667, 0.8333, 0.4237], ["N", 0.0, 0.0, 0.4237], ["N", 0.1667, 0.3333, 0.4237], ["N", 0.3333, 0.6667, 0.4237], ["N", 0.3333, 0.1667, 0.4237], ["N", 0.5, 0.5, 0.4237], ["N", 0.6667, 0.8333, 0.4237], ["N", 0.5, 0.0, 0.4237], ["N", 0.6667, 0.3333, 0.4237], ["N", 0.8333, 0.6667, 0.4237], ["N", 0.8333, 0.1667, 0.4237], ["Ga", 0.0, 0.5, 0.3814], ["Ga", 0.1667, 0.8333, 0.3814], ["Ga", 0.0, 0.0, 0.3814], ["Ga", 0.1667, 0.3333, 0.3814], ["Ga", 0.3333, 0.6667, 0.3814], ["Ga", 0.3333, 0.1667, 0.3814], ["Ga", 0.5, 0.5, 0.3814], ["Ga", 0.6667, 0.8333, 0.3814], ["Ga", 0.5, 0.0, 0.3814], ["Ga", 0.6667, 0.3333, 0.3814], ["Ga", 0.8333, 0.6667, 0.3814], ["Ga", 0.8333, 0.1667, 0.3814], ["N", 0.1667, 0.6667, 0.3676], ["N", 0.3333, 1.0, 0.3676], ["N", 0.1667, 0.1667, 0.3676], ["N", 0.3333, 0.5, 0.3676], ["N", 0.5, 0.8333, 0.3676], ["N", 0.5, 0.3333, 0.3676], ["N", 0.6667, 0.6667, 0.3676], ["N", 0.8333, 1.0, 0.3676], ["N", 0.6667, 0.1667, 0.3676], ["N", 0.8333, 0.5, 0.3676], ["N", 0.0, 0.8333, 0.3676], ["N", 1.0, 0.3333, 0.3676], ["H", 0.3333, 1.0, 0.3456], ["H", 0.1667, 0.1667, 0.3456], ["H", 0.3333, 0.5, 0.3456], ["H", 0.5, 0.8333, 0.3456], ["H", 0.6667, 0.6667, 0.3456], ["H", 0.6667, 0.1667, 0.3456], ["H", 0.8333, 0.5, 0.3456], ["H", 0.0, 0.8333, 0.3456], ["H", 1.0, 0.3333, 0.3456], ["Ga", 0.9994, 0.4974, 0.0024], ["Ga", 0.1702, 0.832, 0.9997], ["Ga", 0.9961, 0.9942, 0.0006], ["Ga", 0.1657, 0.331, 0.0006], ["Ga", 0.333, 0.6672, 0.0006], ["Ga", 0.3211, 0.1586, 0.9995], ["Ga", 0.492, 0.499, 0.9952], ["Ga", 0.6695, 0.8328, 0.0008], ["Ga", 0.5001, 0.0014, 0.0019], ["Ga", 0.6657, 0.3331, 0.0008], ["Ga", 0.832, 0.6599, 0.0008], ["Ga", 0.8282, 0.1642, 0.0005], ["N", 0.1668, 0.6651, 0.0146], ["N", 0.3314, 0.9983, 0.0149], ["N", 0.1595, 0.162, 0.0147], ["N", 0.3323, 0.5, 0.0138], ["N", 0.5022, 0.8337, 0.0138], ["N", 0.4928, 0.3317, 0.0106], ["N", 0.6625, 0.6598, 0.0129], ["N", 0.8322, 0.9992, 0.0141], ["N", 0.6651, 0.168, 0.0155], ["N", 0.8325, 0.497, 0.0152], ["N", 0.0006, 0.8283, 0.0135], ["N", 0.9977, 0.3293, 0.0136], ["Ga", 0.1673, 0.6672, 0.0564], ["Ga", 0.3329, 0.9999, 0.0563], ["Ga", 0.1658, 0.1659, 0.0562], ["Ga", 0.3341, 0.5002, 0.0556], ["Ga", 0.5005, 0.8335, 0.0561], ["Ga", 0.4985, 0.3337, 0.0546], ["Ga", 0.6653, 0.6646, 0.0553], ["Ga", 0.8333, 0.0, 0.0562], ["Ga", 0.6667, 0.1671, 0.0567], ["Ga", 0.8332, 0.4998, 0.0567], ["Ga", 0.0006, 0.8326, 0.0558], ["Ga", 0.9999, 0.3324, 0.056], ["N", 0.0, 0.5, 0.0699], ["N", 0.1667, 0.8333, 0.0699], ["N", 0.0, 0.0, 0.0699], ["N", 0.1667, 0.3333, 0.0699], ["N", 0.3333, 0.6667, 0.0699], ["N", 0.3333, 0.1667, 0.0699], ["N", 0.5, 0.5, 0.0699], ["N", 0.6667, 0.8333, 0.0699], ["N", 0.5, 0.0, 0.0699], ["N", 0.6667, 0.3333, 0.0699], ["N", 0.8333, 0.6667, 0.0699], ["N", 0.8333, 0.1667, 0.0699], ["Ga", 0.0, 0.5, 0.1121], ["Ga", 0.1667, 0.8333, 0.1121], ["Ga", 0.0, 0.0, 0.1121], ["Ga", 0.1667, 0.3333, 0.1121], ["Ga", 0.3333, 0.6667, 0.1121], ["Ga", 0.3333, 0.1667, 0.1121], ["Ga", 0.5, 0.5, 0.1121], ["Ga", 0.6667, 0.8333, 0.1121], ["Ga", 0.5, 0.0, 0.1121], ["Ga", 0.6667, 0.3333, 0.1121], ["Ga", 0.8333, 0.6667, 0.1121], ["Ga", 0.8333, 0.1667, 0.1121], ["N", 0.1667, 0.6667, 0.1259], ["N", 0.3333, 1.0, 0.1259], ["N", 0.1667, 0.1667, 0.1259], ["N", 0.3333, 0.5, 0.1259], ["N", 0.5, 0.8333, 0.1259], ["N", 0.5, 0.3333, 0.1259], ["N", 0.6667, 0.6667, 0.1259], ["N", 0.8333, 1.0, 0.1259], ["N", 0.6667, 0.1667, 0.1259], ["N", 0.8333, 0.5, 0.1259], ["N", 0.0, 0.8333, 0.1259], ["N", 1.0, 0.3333, 0.1259], ["Ga", 0.1667, 0.6667, 0.1682], ["Ga", 0.3333, 1.0, 0.1682], ["Ga", 0.1667, 0.1667, 0.1682], ["Ga", 0.3333, 0.5, 0.1682], ["Ga", 0.5, 0.8333, 0.1682], ["Ga", 0.5, 0.3333, 0.1682], ["Ga", 0.6667, 0.6667, 0.1682], ["Ga", 0.8333, 1.0, 0.1682], ["Ga", 0.6667, 0.1667, 0.1682], ["Ga", 0.8333, 0.5, 0.1682], ["Ga", 0.0, 0.8333, 0.1682], ["Ga", 1.0, 0.3333, 0.1682], ["N", 0.0, 0.5, 0.182], ["N", 0.1667, 0.8333, 0.182], ["N", 0.0, 0.0, 0.182], ["N", 0.1667, 0.3333, 0.182], ["N", 0.3333, 0.6667, 0.182], ["N", 0.3333, 0.1667, 0.182], ["N", 0.5, 0.5, 0.182], ["N", 0.6667, 0.8333, 0.182], ["N", 0.5, 0.0, 0.182], ["N", 0.6667, 0.3333, 0.182], ["N", 0.8333, 0.6667, 0.182], ["N", 0.8333, 0.1667, 0.182], ["Ga", 0.0, 0.5, 0.2243], ["Ga", 0.1667, 0.8333, 0.2243], ["Ga", 0.0, 0.0, 0.2243], ["Ga", 0.1667, 0.3333, 0.2243], ["Ga", 0.3333, 0.6667, 0.2243], ["Ga", 0.3333, 0.1667, 0.2243], ["Ga", 0.5, 0.5, 0.2243], ["Ga", 0.6667, 0.8333, 0.2243], ["Ga", 0.5, 0.0, 0.2243], ["Ga", 0.6667, 0.3333, 0.2243], ["Ga", 0.8333, 0.6667, 0.2243], ["Ga", 0.8333, 0.1667, 0.2243], ["N", 0.1667, 0.6667, 0.2381], ["N", 0.3333, 1.0, 0.2381], ["N", 0.1667, 0.1667, 0.2381], ["N", 0.3333, 0.5, 0.2381], ["N", 0.5, 0.8333, 0.2381], ["N", 0.5, 0.3333, 0.2381], ["N", 0.6667, 0.6667, 0.2381], ["N", 0.8333, 1.0, 0.2381], ["N", 0.6667, 0.1667, 0.2381], ["N", 0.8333, 0.5, 0.2381], ["N", 0.0, 0.8333, 0.2381], ["N", 1.0, 0.3333, 0.2381], ["H", 0.3333, 1.0, 0.2601], ["H", 0.1667, 0.1667, 0.2601], ["H", 0.3333, 0.5, 0.2601], ["H", 0.5, 0.8333, 0.2601], ["H", 0.6667, 0.6667, 0.2601], ["H", 0.6667, 0.1667, 0.2601], ["H", 0.8333, 0.5, 0.2601], ["H", 0.0, 0.8333, 0.2601], ["H", 1.0, 0.3333, 0.2601], ["O", 0.3279, 0.676, 0.6447], ["O", 0.0012, 0.6408, 0.9191], ["O", 0.6615, 0.3532, 0.6488], ["Al", 0.3411, 0.5364, 0.8247], ["O", 0.1917, 0.5179, 0.9166], ["O", 0.6097, 0.5688, 0.7428], ["O", 0.2369, 0.1335, 0.8131], ["O", 0.7616, 0.6097, 0.8157], ["Ti", 0.1435, 0.125, 0.778], ["O", 0.725, 0.8655, 0.7493], ["O", 0.2067, 0.9739, 0.9163], ["O", 0.4087, 0.2794, 0.747], ["Al", 0.5047, 0.6968, 0.9458], ["O", 0.2472, 0.7616, 0.9033], ["Ti", 0.8915, 0.3015, 0.7279], ["Ti", 0.8383, 0.4436, 0.669], ["O", 0.3601, 0.8509, 0.6836], ["O", 0.0573, 0.6698, 0.8198], ["O", 0.382, 0.1618, 0.6447], ["O", 0.3358, 0.195, 0.8619], ["O", 0.9656, 0.952, 0.9615], ["O", 0.6527, 0.6754, 0.8631], ["O", 0.5099, 0.9798, 0.6434], ["O", 0.6681, 0.9825, 0.7981], ["O", 0.0831, 0.163, 0.9154], ["Ti", 0.0939, 0.8123, 0.895], ["O", 0.8524, 0.1454, 0.6437], ["Al", 0.8565, 0.5059, 0.9422], ["O", 0.5001, 0.036, 0.9631], ["O", 0.7888, 0.763, 0.6932], ["O", 0.6745, 0.8089, 0.9608], ["Al", 0.8241, 0.7912, 0.9441], ["O", 0.0076, 0.5199, 0.9625], ["O", 0.2584, 0.092, 0.9626], ["O", 0.1127, 0.9005, 0.6991], ["O", 0.513, 0.6954, 0.8165], ["O", 0.182, 0.793, 0.7552], ["Ti", 0.893, 0.6029, 0.8376], ["Al", 0.4895, 0.8204, 0.6622], ["O", 0.2222, 0.5453, 0.7993], ["Al", 0.5319, 0.8643, 0.8194], ["O", 0.9547, 0.8669, 0.9123], ["O", 0.8032, 0.942, 0.8848], ["Al", 0.5727, 0.1093, 0.7196], ["O", 0.4655, 0.5238, 0.9551], ["Ti", 0.2754, 0.3744, 0.9282], ["O", 0.0591, 0.323, 0.7067], ["Ti", 0.7857, 0.2924, 0.8785], ["O", 0.4897, 0.4755, 0.6439], ["Al", 0.2166, 0.6823, 0.8192], ["O", 0.4984, 0.7757, 0.9114], ["O", 0.4321, 0.0437, 0.7455], ["Ti", 0.9705, 0.9145, 0.6797], ["O", 0.8589, 0.3058, 0.6843], ["Al", 0.1077, 0.0391, 0.9358], ["O", 0.7864, 0.1533, 0.9619], ["O", 0.9741, 0.0687, 0.69], ["Ti", 0.3328, 0.1427, 0.7217], ["Al", 0.0317, 0.2466, 0.8397], ["O", 0.3494, 0.2755, 0.6951], ["O", 0.8316, 0.646, 0.9604], ["Ti", 0.3167, 0.6437, 0.891], ["O", 0.1376, 0.3143, 0.6468], ["Al", 0.5699, 0.561, 0.8933], ["Ti", 0.1613, 0.6539, 0.9396], ["Ti", 0.4502, 0.4394, 0.7241], ["O", 0.8606, 0.4404, 0.8541], ["Al", 0.088, 0.3867, 0.7832], ["O", 0.3334, 0.5029, 0.7282], ["O", 0.1884, 0.3238, 0.9621], ["Ti", 0.5802, 0.8215, 0.7243], ["Al", 0.0837, 0.8502, 0.736], ["O", 0.5973, 0.4231, 0.89], ["Al", 0.6184, 0.6197, 0.8267], ["O", 0.8701, 0.1574, 0.7492], ["O", 0.4611, 0.1248, 0.6935], ["O", 0.9103, 0.7383, 0.7434], ["O", 0.9295, 0.2329, 0.8707], ["O", 0.5274, 0.722, 0.6899], ["Al", 0.3782, 0.0048, 0.6619], ["O", 0.7787, 0.6511, 0.6439], ["O", 0.8472, 0.5368, 0.7006], ["Ti", 0.9897, 0.2252, 0.6705], ["O", 0.7045, 0.354, 0.9616], ["O", 0.699, 0.6899, 0.9157], ["Al", 0.3323, 0.295, 0.8331], ["O", 0.3659, 0.8389, 0.8056], ["O", 0.1682, 0.0341, 0.7463], ["O", 0.6064, 0.2125, 0.8682], ["O", 0.167, 0.8982, 0.8605], ["O", 0.1748, 0.2941, 0.7725], ["Ti", 0.7686, 0.6292, 0.721], ["Al", 0.8119, 0.7819, 0.8851], ["Ti", 0.2008, 0.7024, 0.6673], ["O", 0.7132, 0.2648, 0.7315], ["O", 0.0022, 0.5464, 0.646], ["O", 0.621, 0.9867, 0.7102], ["O", 0.2105, 0.8613, 0.6449], ["Al", 0.9632, 0.1062, 0.8876], ["O", 0.3463, 0.6833, 0.9604], ["Al", 0.3423, 0.0093, 0.9437], ["O", 0.4843, 0.1336, 0.92], ["Ti", 0.4771, 0.2408, 0.8907], ["O", 0.3583, 0.2842, 0.9183], ["O", 0.8011, 0.3614, 0.9154], ["Ti", 0.6291, 0.9308, 0.8898], ["Ti", 0.6702, 0.184, 0.941], ["O", 0.3959, 0.5217, 0.895], ["O", 0.1526, 0.6035, 0.6994], ["O", 0.5514, 0.9123, 0.856], ["O", 0.2169, 0.3608, 0.8389], ["Ti", 0.8068, 0.0114, 0.7738], ["O", 0.9662, 0.0133, 0.7878], ["O", 0.9148, 0.718, 0.869], ["Ti", 0.6361, 0.6466, 0.6637], ["O", 0.9688, 0.273, 0.8081], ["O", 0.6187, 0.7906, 0.6422], ["Al", 0.1764, 0.0482, 0.8486], ["O", 0.287, 0.6343, 0.8506], ["Ti", 0.3578, 0.874, 0.7643], ["Al", 0.1718, 0.487, 0.7216], ["O", 0.4311, 0.7811, 0.7477], ["O", 0.5855, 0.4884, 0.6914], ["O", 0.2145, 0.8266, 0.9602], ["O", 0.0445, 0.094, 0.8543], ["O", 0.4602, 0.4582, 0.8235], ["O", 0.0441, 0.445, 0.7511], ["O", 0.699, 0.0989, 0.9058], ["Al", 0.4857, 0.3299, 0.6651], ["O", 0.9991, 0.948, 0.6428]]}, "structure_after_r2scan": {"lattice_angstrom": [[9.567, 5.524, 0.0], [-9.567, 5.524, 0.0], [0.0, 0.0, 46.326]], "sites_fractional": [["Ga", 0.0016, 0.5047, 0.6056], ["Ga", 0.1702, 0.8373, 0.6059], ["Ga", 0.9998, 0.9959, 0.6054], ["Ga", 0.163, 0.3305, 0.6077], ["Ga", 0.3336, 0.6658, 0.6042], ["Ga", 0.3369, 0.1645, 0.6061], ["Ga", 0.4977, 0.4968, 0.6042], ["Ga", 0.6652, 0.8303, 0.6031], ["Ga", 0.5043, 0.9989, 0.604], ["Ga", 0.665, 0.3336, 0.6072], ["Ga", 0.8299, 0.6658, 0.6049], ["Ga", 0.8348, 0.1644, 0.6059], ["N", 0.1678, 0.6687, 0.5918], ["N", 0.3365, 0.0003, 0.5911], ["N", 0.1685, 0.1657, 0.5932], ["N", 0.3295, 0.4963, 0.5923], ["N", 0.4992, 0.8312, 0.5901], ["N", 0.5008, 0.3316, 0.5915], ["N", 0.6637, 0.6633, 0.5902], ["N", 0.8341, 0.9971, 0.5914], ["N", 0.6697, 0.1699, 0.5925], ["N", 0.8317, 0.4985, 0.5924], ["N", 0.0005, 0.8291, 0.5916], ["N", 0.0001, 0.3361, 0.5924], ["Ga", 0.1666, 0.6672, 0.5497], ["Ga", 0.3335, 0.0002, 0.5495], ["Ga", 0.1674, 0.167, 0.5504], ["Ga", 0.3323, 0.499, 0.5499], ["Ga", 0.4997, 0.8331, 0.5488], ["Ga", 0.5004, 0.3328, 0.5497], ["Ga", 0.6664, 0.6661, 0.5489], ["Ga", 0.8338, 0.9998, 0.5495], ["Ga", 0.6675, 0.1679, 0.5501], ["Ga", 0.8328, 0.4995, 0.55], ["Ga", 0.0002, 0.8326, 0.5497], ["Ga", 0.0004, 0.334, 0.5502], ["N", 0.0, 0.5, 0.5358], ["N", 0.1667, 0.8333, 0.5358], ["N", 0.0, 0.0, 0.5358], ["N", 0.1667, 0.3333, 0.5358], ["N", 0.3333, 0.6667, 0.5358], ["N", 0.3333, 0.1667, 0.5358], ["N", 0.5, 0.5, 0.5358], ["N", 0.6667, 0.8333, 0.5358], ["N", 0.5, 0.0, 0.5358], ["N", 0.6667, 0.3333, 0.5358], ["N", 0.8333, 0.6667, 0.5358], ["N", 0.8333, 0.1667, 0.5358], ["Ga", 0.0, 0.5, 0.4935], ["Ga", 0.1667, 0.8333, 0.4935], ["Ga", 0.0, 0.0, 0.4935], ["Ga", 0.1667, 0.3333, 0.4935], ["Ga", 0.3333, 0.6667, 0.4935], ["Ga", 0.3333, 0.1667, 0.4935], ["Ga", 0.5, 0.5, 0.4935], ["Ga", 0.6667, 0.8333, 0.4935], ["Ga", 0.5, 0.0, 0.4935], ["Ga", 0.6667, 0.3333, 0.4935], ["Ga", 0.8333, 0.6667, 0.4935], ["Ga", 0.8333, 0.1667, 0.4935], ["N", 0.1667, 0.6667, 0.4797], ["N", 0.3333, 1.0, 0.4797], ["N", 0.1667, 0.1667, 0.4797], ["N", 0.3333, 0.5, 0.4797], ["N", 0.5, 0.8333, 0.4797], ["N", 0.5, 0.3333, 0.4797], ["N", 0.6667, 0.6667, 0.4797], ["N", 0.8333, 1.0, 0.4797], ["N", 0.6667, 0.1667, 0.4797], ["N", 0.8333, 0.5, 0.4797], ["N", 0.0, 0.8333, 0.4797], ["N", 1.0, 0.3333, 0.4797], ["Ga", 0.1667, 0.6667, 0.4375], ["Ga", 0.3333, 1.0, 0.4375], ["Ga", 0.1667, 0.1667, 0.4375], ["Ga", 0.3333, 0.5, 0.4375], ["Ga", 0.5, 0.8333, 0.4375], ["Ga", 0.5, 0.3333, 0.4375], ["Ga", 0.6667, 0.6667, 0.4375], ["Ga", 0.8333, 1.0, 0.4375], ["Ga", 0.6667, 0.1667, 0.4375], ["Ga", 0.8333, 0.5, 0.4375], ["Ga", 0.0, 0.8333, 0.4375], ["Ga", 1.0, 0.3333, 0.4375], ["N", 0.0, 0.5, 0.4237], ["N", 0.1667, 0.8333, 0.4237], ["N", 0.0, 0.0, 0.4237], ["N", 0.1667, 0.3333, 0.4237], ["N", 0.3333, 0.6667, 0.4237], ["N", 0.3333, 0.1667, 0.4237], ["N", 0.5, 0.5, 0.4237], ["N", 0.6667, 0.8333, 0.4237], ["N", 0.5, 0.0, 0.4237], ["N", 0.6667, 0.3333, 0.4237], ["N", 0.8333, 0.6667, 0.4237], ["N", 0.8333, 0.1667, 0.4237], ["Ga", 0.0, 0.5, 0.3814], ["Ga", 0.1667, 0.8333, 0.3814], ["Ga", 0.0, 0.0, 0.3814], ["Ga", 0.1667, 0.3333, 0.3814], ["Ga", 0.3333, 0.6667, 0.3814], ["Ga", 0.3333, 0.1667, 0.3814], ["Ga", 0.5, 0.5, 0.3814], ["Ga", 0.6667, 0.8333, 0.3814], ["Ga", 0.5, 0.0, 0.3814], ["Ga", 0.6667, 0.3333, 0.3814], ["Ga", 0.8333, 0.6667, 0.3814], ["Ga", 0.8333, 0.1667, 0.3814], ["N", 0.1667, 0.6667, 0.3676], ["N", 0.3333, 1.0, 0.3676], ["N", 0.1667, 0.1667, 0.3676], ["N", 0.3333, 0.5, 0.3676], ["N", 0.5, 0.8333, 0.3676], ["N", 0.5, 0.3333, 0.3676], ["N", 0.6667, 0.6667, 0.3676], ["N", 0.8333, 1.0, 0.3676], ["N", 0.6667, 0.1667, 0.3676], ["N", 0.8333, 0.5, 0.3676], ["N", 0.0, 0.8333, 0.3676], ["N", 1.0, 0.3333, 0.3676], ["H", 0.3333, 1.0, 0.3456], ["H", 0.1667, 0.1667, 0.3456], ["H", 0.3333, 0.5, 0.3456], ["H", 0.5, 0.8333, 0.3456], ["H", 0.6667, 0.6667, 0.3456], ["H", 0.6667, 0.1667, 0.3456], ["H", 0.8333, 0.5, 0.3456], ["H", 0.0, 0.8333, 0.3456], ["H", 1.0, 0.3333, 0.3456], ["Ga", 0.0014, 0.5013, 0.0021], ["Ga", 0.1722, 0.8357, 0.9998], ["Ga", 0.9984, 0.998, 0.0007], ["Ga", 0.1674, 0.3342, 0.0007], ["Ga", 0.3351, 0.671, 0.0006], ["Ga", 0.3235, 0.1625, 0.9998], ["Ga", 0.4941, 0.5036, 0.9956], ["Ga", 0.6713, 0.8363, 0.001], ["Ga", 0.502, 0.0053, 0.0016], ["Ga", 0.6678, 0.3366, 0.0007], ["Ga", 0.834, 0.6634, 0.0007], ["Ga", 0.8296, 0.1671, 0.0002], ["N", 0.1689, 0.6685, 0.0145], ["N", 0.3334, 0.0017, 0.0149], ["N", 0.1615, 0.1655, 0.0147], ["N", 0.334, 0.5035, 0.0138], ["N", 0.5042, 0.8376, 0.0138], ["N", 0.4952, 0.3355, 0.0107], ["N", 0.6647, 0.6634, 0.013], ["N", 0.8342, 0.0027, 0.0141], ["N", 0.6669, 0.1714, 0.0154], ["N", 0.8345, 0.5005, 0.0151], ["N", 0.0023, 0.8315, 0.0136], ["N", 0.9992, 0.3328, 0.0134], ["Ga", 0.1675, 0.6675, 0.0563], ["Ga", 0.3331, 0.0002, 0.0563], ["Ga", 0.1659, 0.1663, 0.0563], ["Ga", 0.3342, 0.5006, 0.0557], ["Ga", 0.5006, 0.8341, 0.056], ["Ga", 0.4989, 0.3342, 0.0547], ["Ga", 0.6656, 0.6651, 0.0554], ["Ga", 0.8336, 0.0006, 0.0562], ["Ga", 0.6668, 0.1674, 0.0566], ["Ga", 0.8334, 0.5002, 0.0566], ["Ga", 0.0008, 0.833, 0.0558], ["Ga", 0.9999, 0.3328, 0.0559], ["N", 0.0, 0.5, 0.0699], ["N", 0.1667, 0.8333, 0.0699], ["N", 0.0, 0.0, 0.0699], ["N", 0.1667, 0.3333, 0.0699], ["N", 0.3333, 0.6667, 0.0699], ["N", 0.3333, 0.1667, 0.0699], ["N", 0.5, 0.5, 0.0699], ["N", 0.6667, 0.8333, 0.0699], ["N", 0.5, 0.0, 0.0699], ["N", 0.6667, 0.3333, 0.0699], ["N", 0.8333, 0.6667, 0.0699], ["N", 0.8333, 0.1667, 0.0699], ["Ga", 0.0, 0.5, 0.1121], ["Ga", 0.1667, 0.8333, 0.1121], ["Ga", 0.0, 0.0, 0.1121], ["Ga", 0.1667, 0.3333, 0.1121], ["Ga", 0.3333, 0.6667, 0.1121], ["Ga", 0.3333, 0.1667, 0.1121], ["Ga", 0.5, 0.5, 0.1121], ["Ga", 0.6667, 0.8333, 0.1121], ["Ga", 0.5, 0.0, 0.1121], ["Ga", 0.6667, 0.3333, 0.1121], ["Ga", 0.8333, 0.6667, 0.1121], ["Ga", 0.8333, 0.1667, 0.1121], ["N", 0.1667, 0.6667, 0.1259], ["N", 0.3333, 1.0, 0.1259], ["N", 0.1667, 0.1667, 0.1259], ["N", 0.3333, 0.5, 0.1259], ["N", 0.5, 0.8333, 0.1259], ["N", 0.5, 0.3333, 0.1259], ["N", 0.6667, 0.6667, 0.1259], ["N", 0.8333, 1.0, 0.1259], ["N", 0.6667, 0.1667, 0.1259], ["N", 0.8333, 0.5, 0.1259], ["N", 0.0, 0.8333, 0.1259], ["N", 1.0, 0.3333, 0.1259], ["Ga", 0.1667, 0.6667, 0.1682], ["Ga", 0.3333, 1.0, 0.1682], ["Ga", 0.1667, 0.1667, 0.1682], ["Ga", 0.3333, 0.5, 0.1682], ["Ga", 0.5, 0.8333, 0.1682], ["Ga", 0.5, 0.3333, 0.1682], ["Ga", 0.6667, 0.6667, 0.1682], ["Ga", 0.8333, 1.0, 0.1682], ["Ga", 0.6667, 0.1667, 0.1682], ["Ga", 0.8333, 0.5, 0.1682], ["Ga", 0.0, 0.8333, 0.1682], ["Ga", 1.0, 0.3333, 0.1682], ["N", 0.0, 0.5, 0.182], ["N", 0.1667, 0.8333, 0.182], ["N", 0.0, 0.0, 0.182], ["N", 0.1667, 0.3333, 0.182], ["N", 0.3333, 0.6667, 0.182], ["N", 0.3333, 0.1667, 0.182], ["N", 0.5, 0.5, 0.182], ["N", 0.6667, 0.8333, 0.182], ["N", 0.5, 0.0, 0.182], ["N", 0.6667, 0.3333, 0.182], ["N", 0.8333, 0.6667, 0.182], ["N", 0.8333, 0.1667, 0.182], ["Ga", 0.0, 0.5, 0.2243], ["Ga", 0.1667, 0.8333, 0.2243], ["Ga", 0.0, 0.0, 0.2243], ["Ga", 0.1667, 0.3333, 0.2243], ["Ga", 0.3333, 0.6667, 0.2243], ["Ga", 0.3333, 0.1667, 0.2243], ["Ga", 0.5, 0.5, 0.2243], ["Ga", 0.6667, 0.8333, 0.2243], ["Ga", 0.5, 0.0, 0.2243], ["Ga", 0.6667, 0.3333, 0.2243], ["Ga", 0.8333, 0.6667, 0.2243], ["Ga", 0.8333, 0.1667, 0.2243], ["N", 0.1667, 0.6667, 0.2381], ["N", 0.3333, 1.0, 0.2381], ["N", 0.1667, 0.1667, 0.2381], ["N", 0.3333, 0.5, 0.2381], ["N", 0.5, 0.8333, 0.2381], ["N", 0.5, 0.3333, 0.2381], ["N", 0.6667, 0.6667, 0.2381], ["N", 0.8333, 1.0, 0.2381], ["N", 0.6667, 0.1667, 0.2381], ["N", 0.8333, 0.5, 0.2381], ["N", 0.0, 0.8333, 0.2381], ["N", 1.0, 0.3333, 0.2381], ["H", 0.3333, 1.0, 0.2601], ["H", 0.1667, 0.1667, 0.2601], ["H", 0.3333, 0.5, 0.2601], ["H", 0.5, 0.8333, 0.2601], ["H", 0.6667, 0.6667, 0.2601], ["H", 0.6667, 0.1667, 0.2601], ["H", 0.8333, 0.5, 0.2601], ["H", 0.0, 0.8333, 0.2601], ["H", 1.0, 0.3333, 0.2601], ["O", 0.3335, 0.6783, 0.6447], ["O", 0.0062, 0.65, 0.9189], ["O", 0.6667, 0.3567, 0.6487], ["Al", 0.3493, 0.5516, 0.8249], ["O", 0.1994, 0.5302, 0.9168], ["O", 0.6218, 0.5789, 0.7423], ["O", 0.2467, 0.1476, 0.8136], ["O", 0.7705, 0.6277, 0.8156], ["Ti", 0.151, 0.1375, 0.7789], ["O", 0.7381, 0.8768, 0.7485], ["O", 0.2119, 0.9845, 0.9165], ["O", 0.4197, 0.29, 0.7464], ["Al", 0.5092, 0.7078, 0.9456], ["O", 0.2519, 0.7721, 0.9034], ["Ti", 0.8988, 0.3125, 0.7279], ["Ti", 0.8439, 0.4491, 0.6688], ["O", 0.3644, 0.853, 0.6837], ["O", 0.0656, 0.685, 0.8196], ["O", 0.3859, 0.1644, 0.6448], ["O", 0.3422, 0.2107, 0.8625], ["O", 0.9701, 0.9589, 0.9616], ["O", 0.6598, 0.6908, 0.863], ["O", 0.5113, 0.9807, 0.6434], ["O", 0.6757, 0.995, 0.7971], ["O", 0.0863, 0.1703, 0.9153], ["Ti", 0.0987, 0.8235, 0.8951], ["O", 0.8509, 0.1462, 0.6441], ["Al", 0.8603, 0.5143, 0.9419], ["O", 0.5036, 0.0433, 0.9629], ["O", 0.7995, 0.7705, 0.6925], ["O", 0.6782, 0.816, 0.961], ["Al", 0.8286, 0.7995, 0.9441], ["O", 0.011, 0.529, 0.9623], ["O", 0.2636, 0.1026, 0.9626], ["O", 0.135, 0.9274, 0.6996], ["O", 0.5209, 0.711, 0.8165], ["O", 0.1949, 0.8021, 0.7541], ["Ti", 0.9005, 0.6174, 0.8372], ["Al", 0.4943, 0.8232, 0.6621], ["O", 0.2321, 0.5614, 0.7992], ["Al", 0.5405, 0.88, 0.8189], ["O", 0.96, 0.8746, 0.9125], ["O", 0.8117, 0.9549, 0.8845], ["Al", 0.5832, 0.1219, 0.7191], ["O", 0.4673, 0.533, 0.9551], ["Ti", 0.2889, 0.3927, 0.9295], ["O", 0.0627, 0.3298, 0.7064], ["Ti", 0.79, 0.3049, 0.878], ["O", 0.4968, 0.4799, 0.644], ["Al", 0.2251, 0.6978, 0.8189], ["O", 0.5036, 0.7885, 0.9113], ["O", 0.4428, 0.0553, 0.745], ["Ti", 0.9812, 0.9266, 0.6806], ["O", 0.8608, 0.3096, 0.6843], ["Al", 0.1118, 0.0493, 0.9359], ["O", 0.7892, 0.1601, 0.9617], ["O", 0.9733, 0.0736, 0.6915], ["Ti", 0.3402, 0.1504, 0.7215], ["Al", 0.0393, 0.2619, 0.8395], ["O", 0.3583, 0.283, 0.6948], ["O", 0.8343, 0.6528, 0.9602], ["Ti", 0.3238, 0.6569, 0.891], ["O", 0.1372, 0.3165, 0.6469], ["Al", 0.5767, 0.5748, 0.8927], ["Ti", 0.1653, 0.6638, 0.9396], ["Ti", 0.4619, 0.4488, 0.7237], ["O", 0.8655, 0.454, 0.8539], ["Al", 0.099, 0.4012, 0.7833], ["O", 0.3418, 0.5092, 0.7272], ["O", 0.1917, 0.3307, 0.9621], ["Ti", 0.5929, 0.8353, 0.7238], ["Al", 0.0996, 0.8656, 0.7358], ["O", 0.6049, 0.4375, 0.8897], ["Al", 0.626, 0.6356, 0.8266], ["O", 0.8764, 0.1676, 0.7493], ["O", 0.4693, 0.1325, 0.6931], ["O", 0.925, 0.7539, 0.742], ["O", 0.935, 0.2459, 0.8705], ["O", 0.5381, 0.7314, 0.6901], ["Al", 0.3808, 0.0068, 0.6624], ["O", 0.7855, 0.6544, 0.6436], ["O", 0.8593, 0.546, 0.7004], ["Ti", 0.9892, 0.2275, 0.6704], ["O", 0.7083, 0.3615, 0.9615], ["O", 0.7042, 0.7023, 0.9155], ["Al", 0.34, 0.3099, 0.8333], ["O", 0.3745, 0.854, 0.8054], ["O", 0.1807, 0.0458, 0.7481], ["O", 0.6108, 0.2245, 0.8682], ["O", 0.1733, 0.9123, 0.8608], ["O", 0.1865, 0.3084, 0.7732], ["Ti", 0.7811, 0.6394, 0.7206], ["Al", 0.8189, 0.7943, 0.8851], ["Ti", 0.2057, 0.7041, 0.6669], ["O", 0.7213, 0.2787, 0.7312], ["O", 0.0069, 0.5479, 0.6457], ["O", 0.6336, 0.0009, 0.7098], ["O", 0.2122, 0.8621, 0.6453], ["Al", 0.9699, 0.1201, 0.8872], ["O", 0.351, 0.693, 0.9605], ["Al", 0.3467, 0.0199, 0.9438], ["O", 0.4897, 0.1466, 0.9204], ["Ti", 0.4831, 0.2555, 0.8911], ["O", 0.3649, 0.2975, 0.9185], ["O", 0.8052, 0.3712, 0.9152], ["Ti", 0.637, 0.9427, 0.8893], ["Ti", 0.6741, 0.1929, 0.9408], ["O", 0.4034, 0.5355, 0.8952], ["O", 0.1574, 0.6073, 0.6991], ["O", 0.5611, 0.9276, 0.8555], ["O", 0.2246, 0.376, 0.8389], ["Ti", 0.8152, 0.0208, 0.7733], ["O", 0.9737, 0.0259, 0.7888], ["O", 0.9207, 0.7291, 0.869], ["Ti", 0.6446, 0.6522, 0.6633], ["O", 0.9779, 0.2911, 0.8082], ["O", 0.6227, 0.7923, 0.6419], ["Al", 0.1843, 0.0631, 0.8491], ["O", 0.2938, 0.6491, 0.8505], ["Ti", 0.3702, 0.8864, 0.7638], ["Al", 0.1797, 0.4924, 0.7211], ["O", 0.4464, 0.7943, 0.748], ["O", 0.5956, 0.4954, 0.6912], ["O", 0.2178, 0.8354, 0.9603], ["O", 0.0523, 0.1095, 0.8541], ["O", 0.4687, 0.4736, 0.8241], ["O", 0.0544, 0.4547, 0.7508], ["O", 0.7033, 0.109, 0.9057], ["Al", 0.4928, 0.3333, 0.6649], ["O", 0.0044, 0.9584, 0.6435]]}, "definitions": "The barrier for holes is the channel's valence edge less the insulator's, and that for electrons is the insulator's conduction edge less the channel's. By our own rule, the glass's valence edge passes over one filled level for every 20 anions, which in oxides usually puts it 0.2 to 0.7 eV under the highest, and with nitrogen can put it further. Its conduction edge passes over up to as many empty levels that are spread over fewer than ten atoms.", "run_times": ["r²SCAN and HSE06 on the channel's crystal (4 atoms): 11 s on 16 vCPUs (Intel Xeon).", "melt, quench and vibrations of the glass with PET-MAD, 6 runs (110 atoms): 818 to 1,363 s each on 4 vCPUs (Intel Xeon).", "r²SCAN relaxation of the glass in the DFT code, 6 runs (110 atoms): 114 to 442 s each on 16 vCPUs (AMD EPYC, Intel Xeon).", "levels of the glass in the DFT code, once with HSE06 and twice with dielectric-dependent PBE0, 6 runs (110 atoms): 258 to 387 s each on 16 vCPUs (AMD EPYC, Intel Xeon).", "melt and quench of the insulator on the channel with PET-MAD, 10 runs (298 atoms): 894 to 2,779 s each on 16 vCPUs (AMD EPYC, Intel Xeon).", "r²SCAN relaxation of the stack in the DFT code, 10 runs (388 atoms): 297 to 1,218 s each on 16 vCPUs (AMD EPYC, Intel Xeon)."]}